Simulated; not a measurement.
{"formula": "Rb3TaS4", "space_group": "Pnma", "property": "electric field gradients and quadrupole couplings", "method": {"name": "r²SCAN+rVV10", "program": "dft", "known_error": "In our tests on 74 crystals, 83 quadrupole couplings of various elements lay typically 10% from the measured ones, and within 25% four times in five, though small ones can be far off."}, "notes": ["The gradients are for atoms at rest. Vzz is the tensor's principal value of largest size. A coupling is the size of eQVzz/h, for the isotope's tabulated quadrupole moment Q (Stone, IAEA, INDC(NDS)-0833, 2021). A site's number counts its element's sites in the structure's order.", "Spin–orbit coupling is left out, which can move the gradients at and beside Ta. In our tests it moved some heavy elements' by next to nothing, and Bi's in Bi₂Se₃ by over half.", "The remaining notes are on the crystal's structure and ground state.", "The gap in r²SCAN+rVV10 is typically 20 to 30% too narrow, by our tests."], "structure": {"cell": {"a": 9.559, "b": 10.975, "c": 9.601}, "sites": [["Rb", "4c", 0.1422, 0.25, 0.0853], ["Rb", "8d", 0.0509, 0.5419, 0.29], ["Ta", "4c", 0.2179, 0.25, 0.5159], ["S", "4c", -0.0015, 0.25, 0.4226], ["S", "4c", 0.1999, 0.25, 0.7516], ["S", "8d", 0.1672, 0.5786, 0.9494]], "relaxed_in": "r²SCAN+rVV10", "starting_structure": "a calculated one from the Materials Project"}, "values": {"sites": {"Rb1": {"Vzz_1e21_V_per_m2": 4.17, "asymmetry": 0.66, "Vzz_axis": "along b", "isotope": "87Rb", "quadrupole_coupling_size_MHz": 13.4, "highest_NQR_line_MHz": 7.19}, "Rb2": {"Vzz_1e21_V_per_m2": 3.46, "asymmetry": 0.56, "Vzz_axis": "at 80° to its shortest bond (to S)", "isotope": "87Rb", "quadrupole_coupling_size_MHz": 11.2, "highest_NQR_line_MHz": 5.87}, "Ta": {"Vzz_1e21_V_per_m2": -3.6, "asymmetry": 0.59, "isotope": "181Ta", "quadrupole_coupling_size_MHz": 276, "highest_NQR_line_MHz": 57.0}, "S1": {"Vzz_1e21_V_per_m2": -0.57, "asymmetry": 0.59, "isotope": "33S", "quadrupole_coupling_size_MHz": 0.949, "highest_NQR_line_MHz": 0.502}, "S2": {"Vzz_1e21_V_per_m2": -0.55, "asymmetry": 0.25, "isotope": "33S", "quadrupole_coupling_size_MHz": 0.926, "highest_NQR_line_MHz": 0.468}, "S3": {"Vzz_1e21_V_per_m2": -1.0, "asymmetry": 0.35, "isotope": "33S", "quadrupole_coupling_size_MHz": 1.68, "highest_NQR_line_MHz": 0.859}}}, "ground_state": {"method": "r²SCAN+rVV10", "program": "dft", "energy_above_hull_meV_per_atom": 0, "magnetic_order": "none"}, "run_times": {"this_property": ["r²SCAN+rVV10 single point with electric field gradients (32 atoms, 36 k-points): 22 s on 16 vCPUs (AMD EPYC)."]}}